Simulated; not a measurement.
{"reaction": "TiHCl3 → TiCl2 + HCl", "what": "Reductive elimination of H–Cl from trichlorohydridotitanium, in the gas", "about": "Each species is calculated as one uncharged molecule in vacuum, in its lowest form found, whatever its form in a real solid, liquid or vapour. Molecules are chosen to fill series, and some have never been made.", "series": ["Reductive elimination of H–Cl from MHCl3, in the gas", "Reductive elimination of H–X from TiHX3, in the gas"], "method": {"program": "The DFT code, in Gaussian basis sets, with all electrons and scalar relativity (X2C).", "structures": "Shapes, conformers and spins were searched with the learned potential OrbMol-v2. The lowest few of each spin were then relaxed in PBE0-D3(BJ), which also gave the harmonic vibrations. That used x2c-TZVPPall on C and H, and the energies' basis on other atoms.", "energies": "Single points on those structures, each with a search for lower electronic states, in x2c-TZVPPall (quadruple zeta from K on) with added diffuse functions, and with no counterpoise correction. Open shells are unrestricted, and so is a singlet where that lowers it. Each species has the spin that is lowest in ωB97M-V, which is the main method. ωB97M(2) is a double hybrid. Its second-order term can fail badly for a partly filled d shell, above all in the first row.", "CCSD(T)": "On restricted Hartree–Fock orbitals, in x2c-TZVPPall, plus MP2's change on going to x2c-QZVPPall with added diffuse functions. Hf to Hg instead have cc-pwCVTZ-PP and cc-pwCVQZ-PP, with core potentials. The valence is correlated, with any shells just under it, and the rest is frozen. It isn't extrapolated to a complete basis.", "thermal_terms": "An ideal gas at 1 bar, of rigid rotors with PBE0-D3(BJ)'s unscaled harmonic vibrations. The entropy of modes under about 100 cm⁻¹ is damped by Grimme's formula. Only one conformer counts, so entropies and free energies of floppy molecules are rough. All the methods share these terms, and the spin–orbit shift.", "charges_and_bond_orders": "Intrinsic charges and spin populations come from the DFT code's own form of intrinsic atomic orbitals, and bond orders are Wiberg–Mayer indices in similar orbitals.", "spin_orbit_coupling": "Only degenerate radicals' first-order lowering is counted, from their PBE0 orbitals, or for a free atom from the DFT code's built-in PBE atom."}, "check_against_measurements": "This reaction counts as unchecked, as the check had too few cases like it. On 16 measured enthalpies of reductive elimination (of H2, CH4, SiH4 or a halogen, mostly from groups 13 and 14), ωB97M-V is off by a mean of 11 kJ/mol (3.7%), and passes the marks that were set beforehand.", "check_of_the_search": "Of 139 random reactions that were searched again, with 2.5 times the effort and other random starts, 0 of 263 species and 2 of 32 saddles came out over 4 kJ/mol lower. The largest fall in a barrier was 41 kJ/mol (13%). The reaction enthalpies moved by a mean of 0.1 kJ/mol (0.04%). That leaves out 1 whose repeat hadn't ended.", "doubts": ["Some of these results are doubtful; see the notes after them."], "products_less_reactants": {"enthalpy_at_298_K_kJ_per_mol": {"ωB97M-V": 196.0, "PBE0-D3(BJ)": 209.7, "r²SCAN-D4": 253.5, "ωB97M(2)": 217.6, "CCSD(T)": 231.4}, "agreement": "The 5 values agree on its sign. They span 57 kJ/mol, or 29% of ωB97M-V's.", "its_parts_kJ_per_mol": {"ωB97M-V electronic energy": 197.3, "spin–orbit shift": -1.4, "PBE0-D3(BJ) zero-point energy": -4.8, "heating to 298 K": 4.9}, "PBE0-D3(BJ)_entropy_at_298_K_J_per_mol_K": 153, "ωB97M-V_Gibbs_energy_at_1_bar_kJ_per_mol": {"298 K": 151, "500 K": 120, "700 K": 90}, "D3(BJ)_dispersion's_part_of_PBE0's_value_kJ_per_mol": 8.9}, "barrier": {"path": "One step, in the reactant's spin, in which a hydrogen moves from the centre to the ligand, which leaves. No other mechanism was searched, and one may be faster. No saddle in the product's spin was searched, nor the crossing to it, so the real rate may be higher or lower by powers of ten.", "search": "It's the lowest found in 16 tries with the learned potential OrbMol-v2, refined in PBE0-D3(BJ). It was followed downhill to both sides in PBE0-D3(BJ) too. ", "check_against_measurements": "This reaction counts as unchecked, as the check had too few cases like it. A check on 9 measured activation energies (of β-hydride elimination from alkyls of B, Al and Ga, and of the decay of SiH4, Si2H6 and GeH4) missed its marks, as only 5 gave a saddle in PBE0. With ωB97M-V added for such saddles, 9 of the same cases give one, and ωB97M-V is off by a mean of 10 kJ/mol (6.3%), and most on Si2H6, whose saddle lies under its products. Its changes between like molecules are 83% off, and too few are clear for a verdict.", "notes": ["The saddle is a singlet, and leads to products of that spin or to their complex. Reaching the triplet product needs a change of spin, and a saddle in that spin may lie lower."], "from_the_separate_reactants_to_the_saddle_without_tunnelling": {"enthalpy_at_298_K_kJ_per_mol": {"ωB97M-V": 199.0, "PBE0-D3(BJ)": 203.6, "r²SCAN-D4": 235.9, "ωB97M(2)": 228.4}, "agreement": "The 4 values agree on its sign. They span 37 kJ/mol, or 19% of ωB97M-V's.", "no_value": {"CCSD(T)": "A species has opposed spins, which this run wasn't set up to hold."}, "its_parts_kJ_per_mol": {"ωB97M-V electronic energy": 201.2, "spin–orbit shift": 0.0, "PBE0-D3(BJ) zero-point energy": -4.0, "heating to 298 K": 1.7}, "PBE0-D3(BJ)_entropy_at_298_K_J_per_mol_K": 24, "ωB97M-V_Gibbs_energy_at_1_bar_kJ_per_mol": {"298 K": 192, "500 K": 189, "700 K": 186}, "D3(BJ)_dispersion's_part_of_PBE0's_value_kJ_per_mol": 1.5}, "saddle_in_PBE0-D3(BJ)": {"imaginary_wavenumber_cm⁻¹": 427, "breaking": [{"bond": "Ti–H", "length_Å": 2.401, "order": 0.12}, {"bond": "Ti–Cl", "length_Å": 2.495, "order": 0.4}], "forming": [{"bond": "Cl–H", "length_Å": 1.321, "order": 0.81}], "moving_hydrogen's_intrinsic_charge_e": 0.23, "centre's_intrinsic_charge_e": 0.9, "atoms_Å": "Ti 0.000 0.000 0.000; H -1.038 -2.029 0.757; Cl -0.142 0.060 -2.226; Cl 1.433 0.673 1.572; Cl -1.981 -1.138 1.004"}}, "rates": {"method": "Transition-state theory for this one path, with no tunnelling or recrossing. It's capped where the step or its reverse would outrun the collisions of hard spheres 5 Å across. No saddle in the product's spin was searched, nor the crossing to it, so the real rate may be higher or lower by powers of ten. It's the forward rate alone, in the high-pressure limit, so a small molecule at a reactor's pressure can be far slower, and a surface far faster. The rates aren't checked against measurements, and an error of 10 kJ/mol changes one 8-fold at 300 °C. The methods share their entropies, whose error can be tenfold too, and isn't in the spread.", "200 °C": {"log10_of_the_rate_per_s": {"ωB97M-V": -7.9, "PBE0-D3(BJ)": -8.4, "r²SCAN-D4": -11.9, "ωB97M(2)": -11.1}, "spread_across_methods_in_powers_of_ten": 4.1, "in_ωB97M-V": {"set_by": "the saddle", "ΔH_kJ_per_mol": 199, "log10_of_the_prefactor_of_exp(−ΔH/RT)_per_s": 14.1}}, "300 °C": {"log10_of_the_rate_per_s": {"ωB97M-V": -4.0, "PBE0-D3(BJ)": -4.4, "r²SCAN-D4": -7.4, "ωB97M(2)": -6.7}, "spread_across_methods_in_powers_of_ten": 3.4, "in_ωB97M-V": {"set_by": "the saddle", "ΔH_kJ_per_mol": 198, "log10_of_the_prefactor_of_exp(−ΔH/RT)_per_s": 14.0}}, "400 °C": {"log10_of_the_rate_per_s": {"ωB97M-V": -1.3, "PBE0-D3(BJ)": -1.7, "r²SCAN-D4": -4.2, "ωB97M(2)": -3.6}, "spread_across_methods_in_powers_of_ten": 2.9, "in_ωB97M-V": {"set_by": "the saddle", "ΔH_kJ_per_mol": 197, "log10_of_the_prefactor_of_exp(−ΔH/RT)_per_s": 14.0}}}, "species": [{"species": "TiHCl3", "name": "trichlorohydridotitanium", "formula": "HCl3Ti", "spin": "singlet", "starts_relaxed": {"by the learned potential": 16, "by DFT, until clearly higher": 3}, "in_PBE0-D3(BJ)": {"bonds_to_the_centre": [{"ligand": "H", "count": 1, "distances_Å": {"Ti–H": 1.659}, "bond_order": 0.88, "relaxed_force_constant_N_per_m": 193, "ligand's_intrinsic_charge_e": -0.21}, {"ligand": "Cl", "count": 3, "distances_Å": {"Ti–Cl": 2.163}, "bond_order": 1.07, "relaxed_force_constant_N_per_m": 265, "ligand's_intrinsic_charge_e": -0.32}], "angles_degrees": {"Cl–Ti–Cl": [115, 116], "Cl–Ti–H": [103]}, "centre's_charge_e": {"intrinsic": 1.16, "Bader": 1.99}, "dipole_moment_D": 0.17, "highest_filled_level_eV": -9.65, "orbital_gap_eV": 6.21, "zero_point_energy_kJ_per_mol": 27.7, "entropy_at_298_K_J_per_mol_K": 336, "strongest_harmonic_infrared_bands_[cm⁻¹,km/mol]": [[114, 4], [404, 9], [452, 59], [573, 292], [1842, 123]], "atoms_Å": "Ti 0.000 0.000 0.000; H 0.394 -1.609 0.091; Cl 0.156 0.405 -2.119; Cl 1.512 0.925 1.239; Cl -2.007 0.037 0.805"}}, {"species": "TiCl2", "name": "titanium dichloride", "formula": "Cl2Ti", "spin": "triplet", "⟨S²⟩_in_ωB97M-V": 2.004, "spins_tried": ["singlet", "triplet"], "electronic_energies_of_other_low_spins_over_this_one_kJ_per_mol": {"broken-symmetry singlet (a mixture of spins, with ⟨S²⟩ = 1.00 in ωB97M-V)": {"ωB97M-V": 33.9, "PBE0-D3(BJ)": 40.0, "r²SCAN-D4": 43.8, "ωB97M(2)": 40.6}}, "starts_relaxed": {"by the learned potential": 18, "by DFT, until clearly higher": 6}, "in_PBE0-D3(BJ)": {"bonds_to_the_centre": [{"ligand": "Cl", "count": 2, "distances_Å": {"Ti–Cl": 2.234}, "bond_order": 0.83, "relaxed_force_constant_N_per_m": 207, "ligand's_intrinsic_charge_e": -0.51}], "angles_degrees": {"Cl–Ti–Cl": [172]}, "centre's_charge_e": {"intrinsic": 1.02, "Bader": 1.41}, "centre's_intrinsic_spin_population": 2.07, "dipole_moment_D": 0.48, "highest_filled_level_eV": -6.47, "orbital_gap_eV": 3.56, "zero_point_energy_kJ_per_mol": 5.0, "entropy_at_298_K_J_per_mol_K": 301, "strongest_harmonic_infrared_bands_[cm⁻¹,km/mol]": [[334, 1], [485, 214]], "atoms_Å": "Ti 0.000 0.000 0.000; Cl -1.942 0.325 1.056; Cl 1.816 -0.584 -1.163"}}, {"species": "HCl", "name": "hydrogen chloride", "formula": "HCl", "smiles": "Cl", "spin": "singlet"}], "notes_on_the_results": {"doubts": ["ωB97M-V's reaction energy is 35 kJ/mol below CCSD(T)'s 233 (both electronic), so the main value is unsure.", "In ωB97M-V, the saddle is a mixture of spins (⟨S²⟩ is 0.97, against 0.00 for a pure singlet), and its energy isn't corrected for that.", "The DFT code warned of the saddle in r²SCAN-D4 (changed spin), so that method's value is less sure."]}, "run_times": ["search over shapes, conformers and spins, with the learned potential OrbMol-v2, 3 runs (2 to 5 atoms): 9 to 27 s each on 4 vCPUs (AMD EPYC).", "PBE0-D3(BJ) relaxations and vibrations, in the DFT code, 3 runs (2 to 5 atoms): 4 to 504 s each on 4 vCPUs (AMD EPYC).", "single points in four functionals, with PBE0's charges and bond orders, in the DFT code, 5 runs (2 to 5 atoms): 8 to 199 s each on 4 vCPUs (AMD EPYC).", "CCSD(T) in a triple-zeta basis, and MP2 in a quadruple-zeta one, in the DFT code, 2 runs (5 atoms): 16 to 63 s each on 8 vCPUs (AMD EPYC).", "CCSD(T) in a triple-zeta basis, and MP2 in a quadruple-zeta one, in the DFT code, 2 runs (2 to 3 atoms): 3 to 65 s each on 4 vCPUs (AMD EPYC).", "search for the saddle point, with the learned potential OrbMol-v2 (5 atoms): 63 s on 4 vCPUs (AMD EPYC).", "PBE0-D3(BJ) saddle search and vibrations, in the DFT code (5 atoms): 469 s on 4 vCPUs (AMD EPYC)."]}